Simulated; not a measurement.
{"formula": "Yb2Cd(BO3)2", "space_group": "C2/m", "property": "Bader charges", "method": {"name": "r²SCAN, with Bader's analysis of the density", "program": "our DFT code", "known_error": "In our tests on over 100 crystals, our DFT code's and VASP's mean charges of an element differed by 0.01 e in the median, and by about 0.3 e at most, in perchlorates, where our DFT code's match a calculation with all the electrons."}, "notes": ["A Bader charge is not an oxidation state: in a salt it's usually smaller, and in an alloy it also counts how the atoms share the space.", "Our own script averages the atoms' charges, and gives any maximum of the density on a bond between two like atoms of a non-metal or metalloid to those atoms.", "Electrons between the atoms, as in an electride, count as an atom's unless the density has a maximum there.", "The values leave out spin–orbit coupling.", "The remaining notes are on the crystal's structure and ground state.", "r²SCAN binds trivalent Yb too weakly, by about 0.6 eV for each Yb atom beyond its usual error, and divalent YbCl₂ by 0.4, in our tests against measurement."], "caution": "The crystal's structure or ground state is in some doubt; see the notes after the results.", "structure": {"cell": {"a": 9.01, "b": 5.136, "c": 6.191, "beta": 118.35}, "sites": [["Yb", "4i", 0.2054, 0, 0.6864], ["Cd", "2a", 0, 0, 0], ["B", "4i", 0.4632, 0, 0.2553], ["O", "4i", 0.2918, 0, 0.1299], ["O", "8j", 0.0564, 0.2702, 0.3195]], "relaxed_in": "r²SCAN", "starting_structure": "a calculated one from the Open Quantum Materials Database"}, "values": {"mean_charges_e": {"Yb": 1.69, "Cd": 1.3, "B": 2.39, "O": -1.57}, "mean_basin_volumes_Å3": {"Yb": 14.4, "Cd": 13.9, "B": 1.6, "O": 13.4}}, "ground_state": {"method": "r²SCAN", "program": "our DFT code", "energy_above_hull_meV_per_atom": 240, "magnetic_order": "none"}, "notes_on_the_results": {"notes": ["The remaining notes are on the crystal's structure and ground state.", "r²SCAN puts ytterbium's filled 4f states too high, which often closes a gap. In that functional the crystal's electrons nearly fill whole bands, so the real one may well be a semiconductor.", "Spin–orbit coupling takes the ground state's density of states at the Fermi level from 0.38 to 0.23 per eV per atom."]}, "run_times": {"this_property": ["Our DFT code, r²SCAN single point with Bader charges (11 atoms, 720 k-points): 19 s on 16 vCPUs (Intel Xeon)."]}}